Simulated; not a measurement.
{"formula": "CuAmW2O8", "space_group": "P-1", "property": "electric field gradients and quadrupole couplings", "method": {"name": "r²SCAN", "program": "dft", "known_error": "In our tests on 74 crystals, none a known magnet or with a U, 83 quadrupole couplings lay typically 10% from the measured ones, but small ones can be far off, and in four salts with nearly degenerate d orbitals Fe's Mössbauer splittings were mostly 1.6 to 3 times too large."}, "notes": ["The gradients are for atoms at rest. Vzz is the tensor's principal value of largest size. A coupling is the size of eQVzz/h, for the isotope's tabulated quadrupole moment Q (Stone, IAEA, INDC(NDS)-0833, 2021). A site's number counts its element's sites in the structure's order.", "Spin–orbit coupling is left out, which can move the gradients at and beside Am and W. In our tests it moved some heavy elements' by next to nothing, and Bi's in Bi₂Se₃ by over half.", "We haven't compared a gradient at W1 and W2 with measurement, so the known error doesn't cover it.", "The gradients are those of the magnetic state, whose order, uneven filling of the orbitals or slight distortion can give a site a gradient or an asymmetry that the structure's symmetry forbids. Where it makes a site's atoms differ, the largest is given. An NQR line leaves out the hyperfine field of that order, which would split it.", "The remaining notes are on the crystal's structure and ground state.", "Nearly all the compounds of Am from which the hull is built are copies of like elements' compounds, so a missing competing phase is likelier than usual.", "r²SCAN binds monovalent Cu in oxides too weakly against divalent Cu and the metal, by about 0.1 eV for each Cu atom in our test against measurement. So it makes Cu₂O unstable against CuO and Cu, though the real one is stable.", "A partly filled 5f shell has several states in r²SCAN, and a calculation can end in one that is up to 0.1 eV per atom above the lowest, with another gap and another ranking of the magnetic orders. In our tests against measurement, r²SCAN bound trivalent americium too weakly, by about 0.8 eV for each Am atom, and tetravalent by 0.4. So it can make americium divalent where it really isn't.", "The ground state's moments on americium are the spins alone, without the orbital moments that spin–orbit coupling brings. In trivalent americium, the usual kind, the orbital moment cancels the spin, so americium may really have no moment.", "r²SCAN puts the filled 5f levels of americium too high and the empty ones too low, so the real gap may be much wider than r²SCAN's, as it was by 1.5 to 2 eV in our tests of three dioxides.", "The ground state's two gaps alone don't show whether spin–orbit coupling has inverted the bands.", "r²SCAN can choose the wrong magnetic order, or give one to a crystal that really has none."], "caution": "Some of these results are doubtful; see the notes after them.", "structure": {"cell": {"a": 7.197, "b": 7.396, "c": 7.527, "alpha": 115.29, "beta": 115.45, "gamma": 91.76}, "sites": [["Cu", "2i", 0.2217, 0.1818, 0.4588], ["Am", "2i", 0.1773, 0.7804, 0.9531], ["W", "2i", 0.2731, 0.7976, 0.5343], ["W", "2i", 0.3541, 0.3972, 0.2005], ["O", "2i", 0.0551, 0.8078, 0.5945], ["O", "2i", 0.1463, 0.49, 0.3018], ["O", "2i", 0.176, 0.1409, 0.0482], ["O", "2i", 0.1993, 0.8666, 0.3157], ["O", "2i", 0.287, 0.4861, 0.0054], ["O", "2i", 0.3891, 0.668, 0.7605], ["O", "2i", 0.4713, 0.03, 0.7702], ["O", "2i", 0.4811, 0.3263, 0.5109]], "relaxed_in": "r²SCAN", "starting_structure": "a guess, made by putting other elements into another crystal's structure, with its cell estimated from like compounds, by learned potentials and a fit to DFT's volumes"}, "values": {"sites": {"Cu": {"Vzz_1e21_V_per_m2": 10.6, "asymmetry": 0.54, "Vzz_axis": "at 88° to its shortest bond (to O)", "isotope": "63Cu", "quadrupole_coupling_size_MHz": 56.1, "highest_NQR_line_MHz": 29.4}, "Am": {"Vzz_1e21_V_per_m2": null}, "W1": {"Vzz_1e21_V_per_m2": 24.8, "asymmetry": 0.51}, "W2": {"Vzz_1e21_V_per_m2": 30.5, "asymmetry": 0.48}, "O1": {"Vzz_1e21_V_per_m2": 3.52, "asymmetry": 0.35, "isotope": "17O", "quadrupole_coupling_size_MHz": 2.18, "highest_NQR_line_MHz": 0.639}, "O2": {"Vzz_1e21_V_per_m2": -3.69, "asymmetry": 0.25, "isotope": "17O", "quadrupole_coupling_size_MHz": 2.29, "highest_NQR_line_MHz": 0.678}, "O3": {"Vzz_1e21_V_per_m2": -2.42, "asymmetry": 0.98, "isotope": "17O", "quadrupole_coupling_size_MHz": 1.5, "highest_NQR_line_MHz": 0.399}, "O4": {"Vzz_1e21_V_per_m2": 2.89, "asymmetry": 0.83, "isotope": "17O", "quadrupole_coupling_size_MHz": 1.79, "highest_NQR_line_MHz": 0.486}, "O5": {"Vzz_1e21_V_per_m2": 1.28, "asymmetry": 0.84, "isotope": "17O", "quadrupole_coupling_size_MHz": 0.793, "highest_NQR_line_MHz": 0.215}, "O6": {"Vzz_1e21_V_per_m2": -2.48, "asymmetry": 0.65, "isotope": "17O", "quadrupole_coupling_size_MHz": 1.53, "highest_NQR_line_MHz": 0.43}, "O7": {"Vzz_1e21_V_per_m2": 1.62, "asymmetry": 0.83, "isotope": "17O", "quadrupole_coupling_size_MHz": 1.0, "highest_NQR_line_MHz": 0.273}, "O8": {"Vzz_1e21_V_per_m2": -2.5, "asymmetry": 0.35, "isotope": "17O", "quadrupole_coupling_size_MHz": 1.55, "highest_NQR_line_MHz": 0.454}}}, "ground_state": {"method": "r²SCAN", "program": "dft", "energy_above_hull_meV_per_atom": 7, "magnetic_order": "antiferromagnetic", "kind_of_order_is_decided_in_this_method": false}, "notes_on_the_results": {"notes": ["In 10²¹ V/m², Vzz comes out as −10.5 (asymmetry 0.87) at Am. That isn't given as a value, since the f shell may be partly filled, and this calculation can't be relied on for which of its orbitals are filled.", "By Löwdin's projections, Cu's d orbitals hold 9.70 electrons, and dxy + dx²−y² − (dxz + dyz)/2 − dz² is −0.07, with z along the axis of Vzz. These counts move charge from anions to cations, so they compare only between sites with like neighbours, and to about 0.03 electron. A positive imbalance makes Vzz more positive, but uneven p orbitals, which aren't counted, often outweigh it.", "Where the asymmetry is near 1, Vzz's sign and axis say little.", "The remaining notes are on the crystal's structure and ground state.", "The magnetic order is undecided, since the lowest states are too close to rank with confidence."]}, "run_times": {"this_property": ["r²SCAN single point with electric field gradients (24 atoms, 120 k-points, spin-polarised): 2.5 min on 16 vCPUs (Intel Xeon).", "r²SCAN single point (24 atoms, 120 k-points, spin-polarised): 5.4 min on 16 vCPUs (Intel Xeon).", "Together these used 2.1 vCPU-hours."]}}